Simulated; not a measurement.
{"formula": "BaGa2Sb2O7", "space_group": "R32", "property": "dielectric response", "method": {"name": "r²SCAN perturbation theory, at 0 K", "program": "dft", "known_error": "In our tests against measurements, in r²SCAN, electronic permittivities of main-group and closed-shell compounds were typically 4% too high (65 crystals)."}, "notes": ["The indices and the reflectance, at normal incidence, hold well below the gap and above the vibrations, and the polarisability is by Clausius and Mossotti's relation. A single permittivity is a mean over directions, and the single index and the reflectance follow from the mean electronic permittivity. The principal indices are listed lowest first, and the birefringence is their spread.", "Tensors have x along a and y in the plane of a and b, and a Born tensor is that of the atom at its site's listed position, with a row for each direction of the field. An element's sites are numbered in the structure's order.", "The listed frequencies are harmonic, at Γ and transverse, with each degenerate set given once. Stability away from Γ wasn't calculated.", "The values leave out spin–orbit coupling.", "The remaining notes are on the crystal's structure and ground state.", "The gap in r²SCAN is typically 20 to 30% too narrow, by our tests."], "caution": "Some of these results are doubtful; see the notes after them.", "structure": {"cell": {"a": 5.519, "c": 24.686}, "sites": [["Ba", "3a", 0, 0, 0], ["Ga", "6c", 0, 0, 0.4275], ["Sb", "6c", 0, 0, 0.2226], ["O", "3b", 0, 0, 0.5], ["O", "18f", 0.0091, 0.6052, 0.9324]], "relaxed_in": "r²SCAN", "starting_structure": "a calculated one, made by putting other elements into a structure from the Materials Project or the Crystallography Open Database and relaxing it with the learned potential PET-OMat"}, "values": {"static_permittivity": null, "electronic_permittivity": 3.37, "ionic_permittivity": null, "refractive_index": 1.84, "principal_refractive_indices": [1.751, 1.876, 1.876], "birefringence": 0.125, "reflectance_below_the_gap": 0.087, "electronic_polarisability_Å3_per_formula_unit": 22.9, "static_permittivity_tensor": null, "electronic_permittivity_tensor": [[3.52, 0, 0], [0, 3.52, 0], [0, 0, 3.07]], "born_charges_e": [{"site": "Ba", "mean": 2.81, "tensor": [[2.6, 0, 0], [0, 2.6, 0], [0, 0, 3.22]]}, {"site": "Ga", "mean": 2.79, "tensor": [[3.02, -0.32, 0], [0.32, 3.02, 0], [0, 0, 2.34]]}, {"site": "Sb", "mean": 2.57, "tensor": [[2.89, -0.16, 0], [0.16, 2.89, 0], [0, 0, 1.93]]}, {"site": "O1", "mean": -2.0, "tensor": [[-1.72, 0, 0], [0, -1.72, 0], [0, 0, -2.55]]}, {"site": "O2", "mean": -1.92, "tensor": [[-2.64, -0.54, 0.78], [-0.48, -1.58, -0.07], [0.32, -0.29, -1.53]]}], "infrared_active_frequencies_cm-1": [31, 52, 89, 113, 147, 181, 194, 203, 262, 268, 502, 507, 513, 627, 628, 731, 901], "permittivity_that_each_adds": null, "other_optical_frequencies_cm-1": [113, 218, 289, 583, 741], "highest_polar_longitudinal_frequency_cm-1": 921}, "ground_state": {"method": "r²SCAN", "program": "dft", "energy_above_hull_meV_per_atom": 9, "magnetic_order": "none"}, "notes_on_the_results": {"notes": ["The static permittivity is too unsure to count as a result. It rests on a polar vibration so soft, at 31 cm⁻¹, that a small error in the forces would change it by more than a fifth. As calculated, the static permittivity would be 24.0 in the plane of a and b and 6.36 along c, with a mean of 18.1. The polar vibrations' mean frequency, weighted by what each adds and taken over inverse squares, is only roughly 38 cm⁻¹.", "The lowest optical vibration's kinetic energy is 67% O, 19% Sb and 13% Ga, and the highest one's 93% O."]}, "run_times": {"this_property": ["r²SCAN DFPT Γ-point phonons, permittivity and Born charges with their ground state (12 atoms, 49 k-points, further k-points of its own for the field's response): 22 s on 16 vCPUs (AMD EPYC)."]}}